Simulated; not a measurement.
{"formula": "Y3CoNi8", "space_group": "R-3m", "property": "orbital make-up of the electronic states", "method": {"name": "r²SCAN, with Löwdin's projections of the states", "program": "our DFT code", "known_error": "In our tests on 61 crystals, our DFT code and VASP agreed within 0.05 eV on a centre and 1 point on a share nine times in ten, but another choice of orbitals often changes a share by 10 to 60% of itself, and typically moves a centre by 0.1 eV, or by 0.3 for an early metal's d and 0.7 for a metal's p."}, "notes": ["Our DFT code projects the states on free atoms' orbitals, made orthogonal by Löwdin's method, and our own script averages over energy, so counts and shares are approximate.", "A shell's centre is the mean energy of the middle 80% of its filled states, over all its element's atoms, and its marks are the means around their 10% and 90% points. Its count includes its share of the bonds, so a formally empty shell has one too.", "Energies are from the Fermi level, and states are counted down to −12 eV, or −17 for Y 4d. A shell may have gaps between its marks, so its centre is a mean and needn't be a level. Weight in a distant band can pull a mark far out, and the centre too.", "Densities of states are of both spins, and are converged to about 5%, except beside narrow peaks and in dips. Those at the Fermi level are averaged over about 0.1 eV, so beside a steep edge they take in its tail.", "The rest of the states lies in shells that aren't named, such as most elements' outer s, or in no orbital, as between the atoms. Most metals' empty p shells aren't projected on, so their neighbours' counts and shares take in part of that weight.", "The d shell of Y is wide enough to take in part of the neighbours' states, so its weight in the filled states and at the Fermi level can be too high.", "The remaining notes are on the crystal's structure and ground state.", "r²SCAN puts the magnetic metals Cr, Fe and Co too low in energy beside many of their compounds, so one that has been made can seem unstable, most of all where that element is among its competing phases.", "r²SCAN can give a metal moments that are too large, or that the real one lacks, and can choose the wrong order."], "caution": "The crystal's structure or ground state is in some doubt; see the notes after the results.", "values": {"filled_shells": {"Y 4d": {"electrons_per_atom": 2.3, "centre_eV": -2.62, "lower_mark_eV": -4.7, "upper_mark_eV": -0.8}, "Co 3d": {"electrons_per_atom": 7.8, "centre_eV": -1.96, "lower_mark_eV": -3.5, "upper_mark_eV": -0.5}, "Ni 3d": {"electrons_per_atom": 8.9, "centre_eV": -1.94, "lower_mark_eV": -3.4, "upper_mark_eV": -0.6}}, "states_at_the_fermi_level_per_eV_per_atom": 0.93, "mean_states_per_eV_per_atom_in_ranges_from_the_fermi_level": {"−1.5 to 0 eV": 1.84, "−0.3 to 0 eV": 0.83, "0 to 0.3 eV": 0.75, "0 to 1.5 eV": 0.65}, "shares_at_the_fermi_level_percent": {"Ni 3d": 66, "Y 4d": 11, "Co 3d": 9, "the rest": 13}, "states_at_the_fermi_level_per_eV_per_atom_of_its_element": {"Y 4d": 0.42, "Co 3d": 1.02, "Ni 3d": 0.92}}, "structure": {"cell": {"a": 4.919, "c": 24.32}, "sites": [["Y", "3a", 0, 0, 0], ["Y", "6c", 0, 0, 0.1388], ["Co", "3b", 0, 0, 0.5], ["Ni", "6c", 0, 0, 0.333], ["Ni", "18h", 0.1664, 0.8336, 0.4146]], "relaxed_in": "r²SCAN", "starting_structure": "a calculated one from the Open Quantum Materials Database"}, "ground_state": {"method": "r²SCAN", "program": "our DFT code", "energy_above_hull_meV_per_atom": 31, "magnetic_order": "ferromagnetic", "kind_of_order_is_decided_in_this_method": false}, "notes_on_the_results": {"notes": ["Within 1.5 eV of the Fermi level the density of states, per eV and atom and averaged over about 0.1 eV, is highest (2.55) at −1.35 eV. Within 1.5 eV of the Fermi level it is lowest (0.52) at +0.95 eV.", "The remaining notes are on the crystal's structure and ground state.", "The magnetic order is undecided, since the lowest states are too close to rank with confidence."]}, "run_times": {"this_property": ["Our DFT code, r²SCAN single point with density of states (12 atoms, 9×9×9 k-mesh, 16×16×16 k-mesh for the density of states, spin-polarised): 2.6 min on 16 vCPUs (Intel Xeon)."]}}